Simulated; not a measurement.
{"formula": "La7Pd3", "space_group": "P6_3mc", "property": "electron–phonon coupling and superconductivity", "method": {"name": "Harmonic phonons and their coupling to the electrons by linear response in r²SCAN, without spin–orbit coupling, and then the isotropic Eliashberg equations, with an assumed μ* of 0.13, the conventional value (arXiv:cond-mat/9604124), which we take at the phonons' root mean square energy", "program": "dft", "known_error": "In our tests on 39 superconductors it gave 0.3 to 5.5 times the measured transition temperature, and typically 1.3 times, on 20 its λ was typically 1.5 times the value inferred from experiment, and a few metals that hardly superconduct, or don't, got transitions of up to 12 K."}, "notes": ["The mesh of phonons stands for a supercell 13 Å wide. The electrons' smearing of 0.4 eV, with which the phonons were calculated, can hide a weak charge-density wave. For the sums over the Fermi surface, the phonons and their coupling were interpolated onto a much denser mesh.", "Our own script gets the gap at 0 K, which is Δ and not 2Δ, from the isotropic transition by Mitrović's fit, the coherence length from that gap, and the penetration depth from λ and the plasma energy, as means over directions for a crystal without defects."], "caution": "Some of these results are doubtful; see the notes after them.", "values": {"electron_phonon_coupling_lambda": 0.82, "lambda_by_the_element_that_moves": {"La": 0.6, "Pd": 0.22}, "three_lowest_branches_share_of_lambda_percent": 12, "most_strongly_coupled_share_of_the_zone_that_gives_half_of_lambda_percent": 45, "superconducting_temperature_K": 3.0, "superconducting_temperature_at_other_mu_star_K": {"0.10": 3.8, "0.16": 2.3}, "superconducting_temperature_anisotropic_K": 2.9, "superconducting_temperature_by_mcmillans_formula_K": 3.2, "superconducting_temperature_by_allen_and_dynes_formula_K": 3.3, "superconducting_gap_meV": 0.48, "gap_spread_percent": 17, "london_penetration_depth_nm": 140, "coherence_length_nm": 51, "sommerfeld_coefficient_with_phonon_enhancement_mJ_per_K2_per_mol_of_formula_units": 40, "states_of_both_spins_at_fermi_level_per_eV_per_atom": 0.93, "plasma_energy_eV": 1.9, "root_mean_square_fermi_speed_1e6_m_per_s": 0.21, "coupling_weighted_logarithmic_mean_phonon_energy_meV": 6.9, "coupling_weighted_root_mean_square_phonon_energy_meV": 8.1, "lambda_times_mean_square_phonon_energy_meV2": 53, "phonon_energy_below_which_half_of_lambda_lies_meV": 7.0, "highest_phonon_energy_meV": 16}, "measured": ["The measured resistivity is 201.1 μΩ cm, of which 48.4 μΩ cm is residual, at 300 K, by electrical transport, on a polycrystal (Mayoh et al., arXiv:2012.09682, 2020).", "The measured superconducting critical temperature is 1.45 K, from the heat capacity's jump, on a polycrystal (Mayoh et al., arXiv:2012.09682, 2020).", "The measured Sommerfeld coefficient is 50.2 mJ/K² per mole of formula units, above 1.45 K, from the normal-state heat capacity, on a polycrystal (Mayoh et al., arXiv:2012.09682, 2020).", "A measured resistivity includes scattering by defects, and in a magnet by spins.", "A measured coefficient includes the enhancement of the electrons' mass by phonons and by spin fluctuations.", "Measured: Sommerfeld coefficient 5.02 mJ/(K² mol of atoms) (above 1.45 K, from the normal-state heat capacity, on a polycrystal)."], "structure": {"cell": {"a": 10.355, "c": 6.633}, "sites": [["La", "2b", "1/3", "2/3", 0], ["La", "6c", 0.1253, 0.8747, 0.215], ["La", "6c", 0.4634, 0.5366, 0.5159], ["Pd", "6c", 0.1883, 0.8117, 0.7599]], "relaxed_in": "r²SCAN", "starting_structure": "a calculated one from the Materials Project"}, "ground_state": {"method": "r²SCAN", "program": "dft", "energy_above_hull_meV_per_atom": 0, "magnetic_order": "none"}, "notes_on_the_results": {"notes": ["The density of states is averaged over much less than 0.1 eV, and a mean over that range differs from it.", "The anisotropic transition temperature is from equations that let the gap vary over the Fermi surface, and follow the density of states away from the Fermi level. At a quarter of that temperature, the middle 90% of the states at the Fermi level have gaps of 0.42 to 0.50 meV, a spread of 17% of their mean.", "With an eighth of the points on the mesh for the Fermi surface, λ comes out within 1%, and the transition within 0.1 K. The full mesh's density of states is within 3% of the converged one. The phonons' own mesh wasn't refined."]}, "run_times": {"this_property": ["r²SCAN single point (20 atoms, 36 k-points): 37 s on 4 vCPUs (AMD EPYC).", "r²SCAN single point (20 atoms, 200 k-points): 32 s on 16 vCPUs (AMD EPYC).", "r²SCAN relaxation (20 atoms, 96 k-points, 2 steps): 25 s on 16 vCPUs (AMD EPYC).", "r²SCAN DFPT electron–phonon coupling with its ground state, Boltzmann resistivity and Eliashberg equations (20 atoms, 6×6×6 k-mesh, 2×2×2 q-mesh, 14×14×14 fine k- and q-mesh): 36 min on 60 vCPUs (AMD EPYC).", "Together these used 37 vCPU-hours."]}}